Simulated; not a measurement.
{"material": "Hf₂Ni on Ge(111)", "family": "metallic compounds on silicon and germanium", "design": {"semiconductor": "Ge", "face": "(111)", "contact": "Hf2Ni"}, "name": "Hf₂Ni on Ge(111)", "semiconductor": "Ge", "semiconductor_face": "(111)", "contact": "Hf2Ni", "contact_structure": "relaxed from COD 1524523", "contact_space_group": "I4/mcm", "spin": "none, so any magnetic order is left out", "terminating_element": null, "segregated_element": null, "method": "Periodic cells of alternating semiconductor and contact, each with two interfaces and its own orientation of the contact, which takes the strain. The learned potential PET-MAD chose each cell's endings and arrangement. Our DFT code then relaxed all but the semiconductor's middle in r²SCAN (PAW, 480 eV). A barrier joins r²SCAN's Fermi level to the bulk's HSE06 band edges through the electrostatic potential in that middle, with spin–orbit coupling in the valence edge. It and the interface energy are means of the cell's two interfaces. The interface energy is against the bulk semiconductor and the strained contact, whose strain energy is the learned potential's, at the chemical potentials given, which are in the middle of any range that is left free, and against the pure element for any added atoms. That with no reservoir has each cell at the potentials that favour it least, of those that the two crystals allow. A relaxation has settled once its forces are under 0.12 eV/Å and the next step promises under 0.03 eV, or once they are under 0.35 eV/Å and two steps have gained under 0.03 eV.", "check_against_measurements": {"summary": "This method failed its comparison with measurements on such contacts. Against published barriers of 12 compound contacts on Si and Ge, half of them sputtered nitrides and most with one reading, it was 0.30 eV off (root mean square). The difference between two contacts was 0.36 eV off, which is worse than the 0.26 eV of predicting none, and had the right sign in only 7 of 18 pairs that differ by 0.2 eV or more. Three of the nitrides, including the worst miss, had an amorphous layer at the interface, which the calculation lacks, but it fails without them too. SiGe and interface energies are unchecked. So these values are this method's, and aren't known to be a real contact's.", "properties": {}}, "known_limit": "In the comparison with measurements, six of the seven contacts on Ge whose electron barriers were calculated under 0.35 eV measure 0.49 to 0.60 eV. So a low calculated electron barrier on Ge, or a high one for holes, is probably not a real contact's.", "notes": ["every interface is clean and at 0 K; the search lets the outer 3 to 4 Å of each crystal mix, which for a reactive metal can take up most or all of the contact, as that may be only 11 Å thick", "the search is short and can miss the lowest arrangement, and the barriers have no image lowering or band bending", "the k-mesh is shifted to leave out the zone's centre, so states at a band's very edge aren't sampled; a negative barrier means that the Fermi level lies in the band, and its size is rough", "VASP supplied the band edges' small steps from the k-mesh to the true extrema, and the spin–orbit shift"], "caution": "Some of these results are doubtful; see the notes after them.", "electron_barrier_eV": 0.5, "hole_barrier_eV": 0.15, "hse06_band_gap_eV": 0.65, "interface_energy_J_per_m2": -0.12, "interface_energy_with_no_reservoir_J_per_m2": 0.04, "values_are": "means over the cells", "cells_without_a_result": 0, "barrier_standard_error_eV": 0.07, "barrier_standard_error_is": "from the 0.14 eV by which such a contact's cells usually scatter", "chemical_potentials_against_the_elements_eV": {"Ge": 0.0, "Hf": -0.24, "Ni": -0.48}, "cells": [{"contact_face": "(211)", "contact_strains_percent": [2.2, -3.6], "area_angstrom2": 83.7, "formula": "Ge95Hf47Ni20", "electron_barrier_eV": 0.41, "hole_barrier_eV": 0.25, "interface_energy_J_per_m2": -0.3, "rough_electron_barriers_at_the_semiconductors_upper_and_lower_faces_from_the_field_in_its_middle_eV": [0.53, 0.28], "depth_of_the_deepest_atom_whose_bonding_differs_from_the_bulks_angstrom": 4.1, "k_mesh": [4, 4, 1], "largest_force_eV_per_angstrom": 0.105, "relaxation_settled": true, "thickest_mixed_layer_angstrom": 3.3, "contact_atoms": 67, "contact_atoms_over_3.6_angstrom_from_the_semiconductors": 30, "structure_from_the_learned_potential": {"lattice_angstrom": [[-4.013, -6.951, 0.0], [8.027, -6.951, 0.0], [-1.785, 5.361, 39.147]], "species": ["Ni", "Ni", "Hf", "Hf", "Hf", "Hf", "Hf", "Hf", "Hf", "Hf", "Ni", "Ni", "Ni", "Ni", "Hf", "Ge", "Ge", "Hf", "Hf", "Hf", "Hf", "Hf", "Ge", "Ge", "Ge", "Ge", "Ge", "Ge", "Hf", "Ge", "Ge", "Ge", "Hf", "Ge", "Ge", "Ge", "Ge", "Ge", "Ge", "Ge", "Ge", "Ge", "Ge", "Ge", "Ge", "Ge", "Ge", "Ge", "Ge", "Ge", "Ge", "Ge", "Ge", "Ge", "Ge", "Ge", "Ge", "Ge", "Ge", "Ge", "Ge", "Ge", "Ge", "Ge", "Ge", "Ge", "Ge", "Ge", "Ge", "Ge", "Ge", "Ge", "Ge", "Ge", "Ge", "Ge", "Ge", "Ge", "Ge", "Ge", "Ge", "Ge", "Ge", "Ge", "Ge", "Ge", "Ge", "Ge", "Ge", "Ge", "Ge", "Ge", "Ge", "Ge", "Ge", "Ge", "Ge", "Ge", "Ge", "Ge", "Ge", "Ge", "Ge", "Ge", "Ge", "Hf", "Ge", "Ge", "Ge", "Ge", "Ge", "Hf", "Hf", "Ge", "Ge", "Ge", "Hf", "Hf", "Ge", "Ge", "Hf", "Hf", "Ni", "Ni", "Ge", "Ge", "Ni", "Ni", "Hf", "Hf", "Hf", "Hf", "Hf", "Hf", "Hf", "Hf", "Ni", "Ni", "Ni", "Ni", "Hf", "Hf", "Hf", "Hf", "Hf", "Hf", "Hf", "Hf", "Ni", "Ni", "Ni", "Ni", "Hf", "Hf", "Hf", "Hf", "Hf", "Hf", "Hf", "Hf", "Ni", "Ni"], "cartesian_positions_angstrom": [[4.291, -6.002, -16.512], [0.3, -2.546, -16.415], [4.638, -11.963, -16.153], [0.571, -8.437, -16.126], [3.809, -8.63, -15.877], [6.604, -7.416, -15.898], [-0.176, -5.141, -15.826], [2.61, -3.885, -15.834], [1.836, -11.093, -15.573], [-2.228, -7.649, -15.273], [2.164, -6.587, -15.261], [-1.824, -3.151, -15.226], [0.03, -6.995, -13.789], [4.047, -10.486, -13.799], [4.301, -6.062, -13.786], [5.491, -8.513, -13.647], [1.548, -5.071, -13.536], [0.22, -2.574, -13.451], [3.495, -13.242, -13.267], [-1.738, -4.9, -13.19], [-0.57, -9.743, -13.069], [2.248, -8.177, -13.08], [1.892, -11.024, -12.884], [-2.141, -7.514, -12.45], [4.183, -11.304, -11.42], [0.114, -7.374, -11.344], [3.144, -5.997, -11.275], [-0.491, -0.936, -11.009], [4.834, -8.686, -11.096], [-0.666, -3.598, -10.994], [1.949, -3.714, -10.953], [2.11, -9.62, -10.773], [5.866, -5.682, -10.567], [0.012, -6.968, -8.805], [-1.929, -3.472, -8.763], [3.977, -7.004, -8.797], [0.052, -0.092, -8.721], [1.985, -3.475, -8.522], [1.95, -10.392, -8.459], [-1.98, -5.799, -7.889], [4.074, -9.281, -7.815], [1.997, -5.833, -7.817], [6.011, -5.883, -7.787], [-0.06, -9.214, -7.754], [-0.024, -2.335, -7.717], [0.0, -2.317, -5.325], [6.02, -5.793, -5.325], [0.0, -9.268, -5.325], [-2.007, -5.793, -5.325], [4.013, -9.268, -5.325], [2.007, -5.793, -5.325], [-2.007, -8.11, -4.506], [4.013, -11.585, -4.506], [2.007, -8.11, -4.506], [0.0, -4.634, -4.506], [6.02, -8.11, -4.506], [4.013, -4.634, -4.506], [-2.007, -8.11, -2.048], [4.013, -11.585, -2.048], [2.007, -8.11, -2.048], [0.0, -4.634, -2.048], [6.02, -8.11, -2.048], [4.013, -4.634, -2.048], [0.0, -6.951, -1.229], [-2.007, -3.476, -1.229], [4.013, -6.951, -1.229], [2.007, -3.476, -1.229], [0.0, 0.0, -1.229], [2.007, -10.427, -1.229], [0.0, -6.951, 1.229], [6.02, -10.427, 1.229], [4.013, -6.951, 1.229], [2.007, -3.476, 1.229], [8.027, -6.951, 1.229], [2.007, -10.427, 1.229], [2.007, -5.793, 2.048], [0.0, -2.317, 2.048], [6.02, -5.793, 2.048], [0.0, -9.268, 2.048], [-2.007, -5.793, 2.048], [4.013, -9.268, 2.048], [2.007, -5.793, 4.506], [0.0, -2.317, 4.506], [6.02, -5.793, 4.506], [0.0, -9.268, 4.506], [-2.007, -5.793, 4.506], [4.013, -9.268, 4.506], [4.013, -4.634, 5.325], [-2.007, -8.11, 5.325], [4.013, -11.585, 5.325], [2.007, -8.11, 5.325], [0.0, -4.634, 5.325], [6.02, -8.11, 5.325], [2.014, -8.11, 7.749], [-0.042, -4.681, 7.768], [3.932, -4.696, 7.806], [4.005, -11.58, 7.787], [-2.046, -8.112, 7.796], [6.059, -8.022, 7.841], [1.916, -3.48, 8.617], [1.888, -10.398, 8.635], [-0.009, -6.996, 8.646], [-1.967, -3.426, 8.672], [3.978, -6.987, 8.72], [-3.94, -6.915, 8.904], [4.034, -11.528, 10.575], [5.916, -6.172, 10.846], [0.906, -7.033, 10.993], [-1.068, -4.283, 11.04], [1.604, -2.888, 11.043], [1.708, -9.902, 11.096], [3.604, -7.254, 11.417], [-1.784, -7.032, 11.544], [5.514, -9.164, 11.568], [3.479, -4.453, 11.617], [3.833, -13.484, 12.609], [-0.181, -2.316, 13.065], [1.968, -11.604, 13.227], [3.761, -9.288, 13.41], [-0.033, -5.602, 13.339], [1.229, -8.137, 13.48], [-2.626, -4.51, 13.515], [5.64, -7.387, 13.498], [1.763, -4.022, 13.578], [-1.523, -8.722, 13.665], [3.542, -5.808, 13.803], [3.409, -7.759, 15.167], [-0.532, -4.15, 15.094], [3.91, -3.324, 15.34], [7.842, -6.648, 15.359], [5.856, -9.085, 15.597], [-1.014, -6.887, 15.64], [3.04, -10.403, 15.779], [1.665, -5.685, 15.749], [1.062, -2.392, 16.104], [5.077, -5.915, 16.157], [-2.658, -4.772, 16.29], [1.286, -8.288, 16.328], [-0.835, -8.856, 17.6], [3.2, -12.338, 17.64], [3.483, -7.843, 17.828], [-0.497, -4.341, 17.82], [2.755, -4.522, 18.226], [6.76, -7.984, 18.234], [1.442, -10.303, 18.28], [-2.563, -6.795, 18.215], [0.666, -6.958, 18.607], [4.707, -10.444, 18.662], [5.032, -5.961, 18.898], [1.01, -2.445, 18.863], [2.842, -6.521, 20.152], [-1.175, -3.009, 20.153], [3.169, -12.406, 20.404], [-0.834, -8.957, 20.365], [2.428, -9.135, 20.783], [-1.612, -5.599, 20.757], [5.12, -7.931, 20.787], [1.107, -4.445, 20.744], [4.347, -4.634, 21.203], [0.336, -1.146, 21.193], [4.703, -10.504, 21.454], [0.696, -7.048, 21.37]]}, "structure_relaxed_in_r2scan": {"lattice_angstrom": [[-4.013, -6.951, 0.0], [8.027, -6.951, 0.0], [-1.793, 5.369, 39.189]], "species": ["Ni", "Ni", "Hf", "Hf", "Hf", "Hf", "Hf", "Hf", "Hf", "Hf", "Ni", "Ni", "Ni", "Ni", "Hf", "Ge", "Ge", "Hf", "Hf", "Hf", "Hf", "Hf", "Ge", "Ge", "Ge", "Ge", "Ge", "Ge", "Hf", "Ge", "Ge", "Ge", "Hf", "Ge", "Ge", "Ge", "Ge", "Ge", "Ge", "Ge", "Ge", "Ge", "Ge", "Ge", "Ge", "Ge", "Ge", "Ge", "Ge", "Ge", "Ge", "Ge", "Ge", "Ge", "Ge", "Ge", "Ge", "Ge", "Ge", "Ge", "Ge", "Ge", "Ge", "Ge", "Ge", "Ge", "Ge", "Ge", "Ge", "Ge", "Ge", "Ge", "Ge", "Ge", "Ge", "Ge", "Ge", "Ge", "Ge", "Ge", "Ge", "Ge", "Ge", "Ge", "Ge", "Ge", "Ge", "Ge", "Ge", "Ge", "Ge", "Ge", "Ge", "Ge", "Ge", "Ge", "Ge", "Ge", "Ge", "Ge", "Ge", "Ge", "Ge", "Ge", "Ge", "Hf", "Ge", "Ge", "Ge", "Ge", "Ge", "Hf", "Hf", "Ge", "Ge", "Ge", "Hf", "Hf", "Ge", "Ge", "Hf", "Hf", "Ni", "Ni", "Ge", "Ge", "Ni", "Ni", "Hf", "Hf", "Hf", "Hf", "Hf", "Hf", "Hf", "Hf", "Ni", "Ni", "Ni", "Ni", "Hf", "Hf", "Hf", "Hf", "Hf", "Hf", "Hf", "Hf", "Ni", "Ni", "Ni", "Ni", "Hf", "Hf", "Hf", "Hf", "Hf", "Hf", "Hf", "Hf", "Ni", "Ni"], "cartesian_positions_angstrom": [[4.292, -6.0, -16.531], [0.305, -2.538, -16.413], [4.624, -11.957, -16.176], [0.557, -8.412, -16.135], [3.793, -8.631, -15.922], [6.572, -7.416, -15.934], [-0.188, -5.107, -15.889], [2.591, -3.866, -15.832], [1.822, -11.059, -15.575], [-2.264, -7.642, -15.311], [2.158, -6.578, -15.289], [-1.818, -3.13, -15.223], [0.034, -6.986, -13.831], [4.06, -10.448, -13.832], [4.288, -6.032, -13.793], [5.486, -8.473, -13.66], [1.525, -5.056, -13.587], [0.209, -2.564, -13.453], [3.528, -13.238, -13.285], [-1.709, -4.9, -13.232], [-0.534, -9.764, -13.031], [2.253, -8.158, -13.093], [1.938, -11.034, -12.899], [-2.099, -7.51, -12.514], [4.215, -11.312, -11.427], [0.122, -7.42, -11.342], [3.038, -5.919, -11.357], [-0.527, -0.886, -10.997], [4.831, -8.647, -11.141], [-0.781, -3.574, -10.983], [1.898, -3.61, -10.928], [2.069, -9.615, -10.799], [5.855, -5.652, -10.592], [0.001, -6.979, -8.807], [-1.927, -3.491, -8.724], [3.994, -7.007, -8.841], [0.037, -0.088, -8.698], [1.981, -3.486, -8.5], [1.958, -10.4, -8.477], [-1.985, -5.815, -7.871], [4.069, -9.266, -7.801], [2.007, -5.857, -7.833], [6.008, -5.885, -7.784], [-0.053, -9.221, -7.752], [-0.023, -2.335, -7.708], [0.0, -2.317, -5.325], [6.02, -5.793, -5.325], [0.0, -9.268, -5.325], [-2.007, -5.793, -5.325], [4.013, -9.268, -5.325], [2.007, -5.793, -5.325], [-2.007, -8.11, -4.506], [4.013, -11.585, -4.506], [2.007, -8.11, -4.506], [0.0, -4.634, -4.506], [6.02, -8.11, -4.506], [4.013, -4.634, -4.506], [-2.007, -8.11, -2.048], [4.013, -11.585, -2.048], [2.007, -8.11, -2.048], [0.0, -4.634, -2.048], [6.02, -8.11, -2.048], [4.013, -4.634, -2.048], [0.0, -6.951, -1.229], [-2.007, -3.476, -1.229], [4.013, -6.951, -1.229], [2.007, -3.476, -1.229], [0.0, 0.0, -1.229], [2.007, -10.427, -1.229], [0.0, -6.951, 1.229], [6.02, -10.427, 1.229], [4.013, -6.951, 1.229], [2.007, -3.476, 1.229], [8.027, -6.951, 1.229], [2.007, -10.427, 1.229], [2.007, -5.793, 2.048], [0.0, -2.317, 2.048], [6.02, -5.793, 2.048], [0.0, -9.268, 2.048], [-2.007, -5.793, 2.048], [4.013, -9.268, 2.048], [2.007, -5.793, 4.506], [0.0, -2.317, 4.506], [6.02, -5.793, 4.506], [0.0, -9.268, 4.506], [-2.007, -5.793, 4.506], [4.013, -9.268, 4.506], [4.013, -4.634, 5.325], [-2.007, -8.11, 5.325], [4.013, -11.585, 5.325], [2.007, -8.11, 5.325], [0.0, -4.634, 5.325], [6.02, -8.11, 5.325], [2.029, -8.111, 7.723], [-0.032, -4.669, 7.761], [3.944, -4.719, 7.81], [4.013, -11.566, 7.773], [-2.045, -8.101, 7.81], [6.049, -8.003, 7.843], [1.936, -3.483, 8.607], [1.9, -10.397, 8.613], [0.019, -6.984, 8.626], [-1.964, -3.42, 8.63], [3.953, -7.008, 8.76], [-3.943, -6.887, 8.884], [4.021, -11.516, 10.571], [5.917, -6.103, 10.834], [0.937, -7.156, 10.97], [-1.071, -4.295, 10.986], [1.561, -2.902, 11.032], [1.658, -9.982, 11.12], [3.639, -7.198, 11.488], [-1.771, -7.049, 11.56], [5.475, -9.214, 11.549], [3.471, -4.429, 11.552], [3.864, -13.498, 12.57], [-0.207, -2.323, 13.06], [2.028, -11.692, 13.318], [3.742, -9.363, 13.374], [0.007, -5.618, 13.348], [1.215, -8.204, 13.463], [-2.599, -4.533, 13.516], [5.665, -7.437, 13.534], [1.773, -4.019, 13.512], [-1.59, -8.702, 13.739], [3.55, -5.731, 13.837], [3.437, -7.759, 15.085], [-0.526, -4.176, 15.105], [3.909, -3.311, 15.386], [7.896, -6.672, 15.321], [5.857, -9.086, 15.651], [-0.98, -6.874, 15.684], [3.07, -10.38, 15.798], [1.692, -5.674, 15.784], [1.065, -2.386, 16.132], [5.102, -5.916, 16.185], [-2.665, -4.748, 16.29], [1.3, -8.272, 16.303], [-0.816, -8.865, 17.616], [3.24, -12.332, 17.654], [3.479, -7.805, 17.802], [-0.515, -4.342, 17.82], [2.754, -4.512, 18.244], [6.744, -7.966, 18.242], [1.451, -10.287, 18.288], [-2.557, -6.796, 18.224], [0.658, -6.956, 18.649], [4.7, -10.391, 18.669], [5.037, -5.923, 18.902], [0.995, -2.431, 18.886], [2.85, -6.52, 20.166], [-1.17, -3.015, 20.187], [3.17, -12.365, 20.409], [-0.864, -8.957, 20.378], [2.421, -9.097, 20.806], [-1.635, -5.59, 20.784], [5.114, -7.909, 20.8], [1.104, -4.464, 20.761], [4.337, -4.621, 21.212], [0.314, -1.109, 21.22], [4.685, -10.461, 21.486], [0.663, -7.037, 21.396]]}}, {"contact_face": "(211)", "contact_strains_percent": [2.2, -3.6], "area_angstrom2": 83.7, "formula": "Ge89Hf46Ni20", "electron_barrier_eV": 0.68, "hole_barrier_eV": -0.03, "interface_energy_J_per_m2": -0.11, "rough_electron_barriers_at_the_semiconductors_upper_and_lower_faces_from_the_field_in_its_middle_eV": [0.77, 0.59], "depth_of_the_deepest_atom_whose_bonding_differs_from_the_bulks_angstrom": 4.0, "k_mesh": [4, 4, 1], "largest_force_eV_per_angstrom": 0.075, "relaxation_settled": true, "thickest_mixed_layer_angstrom": 2.6, "contact_atoms": 66, "contact_atoms_over_3.6_angstrom_from_the_semiconductors": 31, "structure_from_the_learned_potential": {"lattice_angstrom": [[-4.013, -6.951, 0.0], [8.027, -6.951, 0.0], [-0.524, 5.939, 37.856]], "species": ["Hf", "Ni", "Ni", "Hf", "Hf", "Hf", "Hf", "Hf", "Hf", "Hf", "Ni", "Ni", "Ge", "Ni", "Hf", "Hf", "Ge", "Ge", "Hf", "Hf", "Hf", "Ge", "Hf", "Ge", "Ge", "Ni", "Ge", "Ge", "Ge", "Ge", "Ge", "Ge", "Ge", "Ge", "Ge", "Ge", "Ge", "Ge", "Ge", "Ge", "Ge", "Ge", "Ge", "Ge", "Ge", "Ge", "Ge", "Ge", "Ge", "Ge", "Ge", "Ge", "Ge", "Ge", "Ge", "Ge", "Ge", "Ge", "Ge", "Ge", "Ge", "Ge", "Ge", "Ge", "Ge", "Ge", "Ge", "Ge", "Ge", "Ge", "Ge", "Ge", "Ge", "Ge", "Ge", "Ge", "Ge", "Ge", "Ge", "Ge", "Ge", "Ge", "Ge", "Ge", "Ge", "Ge", "Ge", "Ge", "Ge", "Ge", "Ge", "Ge", "Ge", "Ge", "Ge", "Ge", "Ge", "Ge", "Ge", "Hf", "Ge", "Hf", "Ge", "Ge", "Ge", "Ge", "Ge", "Ge", "Ge", "Hf", "Hf", "Hf", "Hf", "Ge", "Ge", "Ni", "Hf", "Ni", "Hf", "Ni", "Ni", "Hf", "Hf", "Hf", "Hf", "Hf", "Hf", "Hf", "Hf", "Ni", "Ni", "Ni", "Ni", "Hf", "Hf", "Hf", "Hf", "Hf", "Hf", "Hf", "Hf", "Ni", "Ni", "Ni", "Ni", "Hf", "Hf", "Hf", "Hf", "Hf", "Hf", "Hf", "Hf", "Ni", "Ni"], "cartesian_positions_angstrom": [[-1.409, -4.089, -14.776], [7.004, -6.647, -14.722], [2.981, -3.082, -14.717], [2.582, -7.564, -14.487], [4.66, -5.245, -14.24], [-0.592, -7.437, -14.18], [3.49, -11.017, -14.153], [0.644, -1.754, -14.031], [5.387, -8.461, -13.831], [1.515, -4.93, -13.75], [1.187, -9.543, -13.519], [-2.925, -6.052, -13.447], [-0.924, -5.185, -12.419], [3.215, -9.066, -12.162], [3.226, -3.015, -11.962], [7.151, -6.764, -11.891], [1.81, -11.41, -11.898], [-2.197, -7.627, -11.666], [3.694, -6.485, -11.593], [0.657, -7.301, -11.438], [4.764, -11.178, -11.275], [5.344, -8.564, -11.03], [-0.182, -2.77, -10.963], [1.609, -4.855, -10.842], [1.652, -9.474, -10.438], [-0.859, -5.324, -10.12], [3.962, -13.824, -9.039], [4.025, -6.939, -8.811], [-2.001, -3.56, -8.74], [2.01, -3.527, -8.674], [0.124, -6.998, -8.684], [2.032, -10.437, -8.288], [-0.018, -2.243, -7.919], [-2.013, -5.919, -7.876], [6.022, -5.895, -7.806], [4.081, -9.211, -7.766], [2.055, -5.848, -7.73], [-0.047, -9.253, -7.735], [0.0, -2.317, -5.325], [6.02, -5.793, -5.325], [0.0, -9.268, -5.325], [-2.007, -5.793, -5.325], [4.013, -9.268, -5.325], [2.007, -5.793, -5.325], [-2.007, -8.11, -4.506], [4.013, -11.585, -4.506], [2.007, -8.11, -4.506], [0.0, -4.634, -4.506], [6.02, -8.11, -4.506], [4.013, -4.634, -4.506], [-2.007, -8.11, -2.048], [4.013, -11.585, -2.048], [2.007, -8.11, -2.048], [0.0, -4.634, -2.048], [6.02, -8.11, -2.048], [4.013, -4.634, -2.048], [0.0, -6.951, -1.229], [-2.007, -3.476, -1.229], [4.013, -6.951, -1.229], [2.007, -3.476, -1.229], [0.0, 0.0, -1.229], [2.007, -10.427, -1.229], [0.0, -6.951, 1.229], [6.02, -10.427, 1.229], [4.013, -6.951, 1.229], [2.007, -3.476, 1.229], [8.027, -6.951, 1.229], [2.007, -10.427, 1.229], [2.007, -5.793, 2.048], [0.0, -2.317, 2.048], [6.02, -5.793, 2.048], [0.0, -9.268, 2.048], [-2.007, -5.793, 2.048], [4.013, -9.268, 2.048], [2.007, -5.793, 4.506], [0.0, -2.317, 4.506], [6.02, -5.793, 4.506], [0.0, -9.268, 4.506], [-2.007, -5.793, 4.506], [4.013, -9.268, 4.506], [4.013, -4.634, 5.325], [-2.007, -8.11, 5.325], [4.013, -11.585, 5.325], [2.007, -8.11, 5.325], [0.0, -4.634, 5.325], [6.02, -8.11, 5.325], [4.005, -4.72, 7.819], [-1.964, -8.029, 7.755], [-0.011, -4.63, 7.848], [4.049, -11.549, 7.755], [5.99, -8.176, 7.778], [1.933, -8.154, 7.803], [2.041, -3.404, 8.529], [3.974, -13.875, 8.468], [2.001, -10.497, 8.675], [-1.992, -3.481, 8.785], [-0.009, -6.918, 8.808], [3.973, -7.092, 8.697], [2.698, -2.764, 10.76], [4.797, -10.858, 11.222], [3.523, -8.207, 11.026], [0.675, -7.792, 11.345], [-0.163, 0.368, 10.895], [1.926, -10.325, 11.231], [-0.362, -1.973, 11.576], [3.603, -4.825, 11.799], [-1.493, -6.003, 11.634], [1.175, -5.085, 12.879], [5.283, -8.431, 12.906], [6.004, -5.737, 12.971], [1.853, -2.377, 13.301], [-1.114, -3.664, 13.556], [2.96, -6.996, 13.621], [0.821, -9.256, 13.754], [-3.145, -5.793, 13.724], [-0.527, -0.995, 14.01], [3.574, -10.328, 14.049], [3.476, -4.443, 14.169], [-0.444, -6.885, 14.18], [1.477, -10.942, 15.391], [-2.567, -7.455, 15.441], [1.214, -4.974, 15.731], [5.185, -8.464, 15.709], [7.141, -5.985, 15.969], [1.944, -8.272, 16.172], [3.165, -2.502, 16.121], [-2.09, -4.776, 16.176], [-0.055, -2.385, 16.413], [3.974, -5.881, 16.501], [3.637, -10.363, 16.728], [-0.369, -6.848, 16.794], [1.807, -6.318, 18.037], [-2.202, -2.841, 18.014], [-2.563, -7.365, 18.189], [1.457, -10.837, 18.173], [2.227, -3.713, 18.639], [6.253, -7.193, 18.579], [-0.471, -4.882, 18.675], [3.552, -8.388, 18.671], [0.273, -8.232, 19.041], [4.29, -11.689, 19.038], [-0.05, -2.292, 19.26], [3.978, -5.781, 19.267], [2.11, -1.74, 20.534], [6.136, -5.209, 20.476], [-2.189, -2.779, 20.79], [1.814, -6.271, 20.781], [-1.476, -6.089, 21.153], [2.556, -9.551, 21.182], [-0.165, -0.301, 21.157], [3.846, -3.8, 21.171], [0.62, -3.659, 21.618], [4.623, -7.158, 21.6], [4.307, -11.591, 21.823], [0.246, -8.164, 21.782]]}, "structure_relaxed_in_r2scan": {"lattice_angstrom": [[-4.013, -6.951, 0.0], [8.027, -6.951, 0.0], [-0.549, 5.938, 37.911]], "species": ["Hf", "Ni", "Ni", "Hf", "Hf", "Hf", "Hf", "Hf", "Hf", "Hf", "Ni", "Ni", "Ge", "Ni", "Hf", "Hf", "Ge", "Ge", "Hf", "Hf", "Hf", "Ge", "Hf", "Ge", "Ge", "Ni", "Ge", "Ge", "Ge", "Ge", "Ge", "Ge", "Ge", "Ge", "Ge", "Ge", "Ge", "Ge", "Ge", "Ge", "Ge", "Ge", "Ge", "Ge", "Ge", "Ge", "Ge", "Ge", "Ge", "Ge", "Ge", "Ge", "Ge", "Ge", "Ge", "Ge", "Ge", "Ge", "Ge", "Ge", "Ge", "Ge", "Ge", "Ge", "Ge", "Ge", "Ge", "Ge", "Ge", "Ge", "Ge", "Ge", "Ge", "Ge", "Ge", "Ge", "Ge", "Ge", "Ge", "Ge", "Ge", "Ge", "Ge", "Ge", "Ge", "Ge", "Ge", "Ge", "Ge", "Ge", "Ge", "Ge", "Ge", "Ge", "Ge", "Ge", "Ge", "Ge", "Ge", "Hf", "Ge", "Hf", "Ge", "Ge", "Ge", "Ge", "Ge", "Ge", "Ge", "Hf", "Hf", "Hf", "Hf", "Ge", "Ge", "Ni", "Hf", "Ni", "Hf", "Ni", "Ni", "Hf", "Hf", "Hf", "Hf", "Hf", "Hf", "Hf", "Hf", "Ni", "Ni", "Ni", "Ni", "Hf", "Hf", "Hf", "Hf", "Hf", "Hf", "Hf", "Hf", "Ni", "Ni", "Ni", "Ni", "Hf", "Hf", "Hf", "Hf", "Hf", "Hf", "Hf", "Hf", "Ni", "Ni"], "cartesian_positions_angstrom": [[-1.37, -4.059, -14.801], [7.009, -6.624, -14.758], [3.026, -3.042, -14.749], [2.604, -7.55, -14.5], [4.732, -5.241, -14.283], [-0.534, -7.386, -14.204], [3.518, -11.001, -14.214], [0.702, -1.723, -14.054], [5.424, -8.45, -13.856], [1.564, -4.895, -13.758], [1.255, -9.551, -13.558], [-2.912, -6.031, -13.493], [-0.877, -5.151, -12.432], [3.233, -9.118, -12.166], [3.307, -2.96, -12.034], [7.118, -6.789, -11.936], [1.834, -11.403, -11.87], [-2.18, -7.595, -11.672], [3.771, -6.547, -11.642], [0.625, -7.218, -11.386], [4.774, -11.257, -11.328], [5.375, -8.646, -11.056], [-0.135, -2.824, -10.98], [1.8, -4.839, -10.887], [1.655, -9.416, -10.449], [-1.193, -5.424, -10.095], [3.932, -13.856, -9.077], [3.994, -6.905, -8.824], [-2.027, -3.539, -8.758], [1.951, -3.573, -8.647], [0.105, -6.996, -8.691], [1.995, -10.419, -8.298], [-0.055, -2.255, -7.905], [-2.051, -5.968, -7.855], [6.004, -5.882, -7.822], [4.045, -9.192, -7.777], [2.027, -5.871, -7.71], [-0.097, -9.26, -7.741], [0.0, -2.317, -5.325], [6.02, -5.793, -5.325], [0.0, -9.268, -5.325], [-2.007, -5.793, -5.325], [4.013, -9.268, -5.325], [2.007, -5.793, -5.325], [-2.007, -8.11, -4.506], [4.013, -11.585, -4.506], [2.007, -8.11, -4.506], [0.0, -4.634, -4.506], [6.02, -8.11, -4.506], [4.013, -4.634, -4.506], [-2.007, -8.11, -2.048], [4.013, -11.585, -2.048], [2.007, -8.11, -2.048], [0.0, -4.634, -2.048], [6.02, -8.11, -2.048], [4.013, -4.634, -2.048], [0.0, -6.951, -1.229], [-2.007, -3.476, -1.229], [4.013, -6.951, -1.229], [2.007, -3.476, -1.229], [0.0, 0.0, -1.229], [2.007, -10.427, -1.229], [0.0, -6.951, 1.229], [6.02, -10.427, 1.229], [4.013, -6.951, 1.229], [2.007, -3.476, 1.229], [8.027, -6.951, 1.229], [2.007, -10.427, 1.229], [2.007, -5.793, 2.048], [0.0, -2.317, 2.048], [6.02, -5.793, 2.048], [0.0, -9.268, 2.048], [-2.007, -5.793, 2.048], [4.013, -9.268, 2.048], [2.007, -5.793, 4.506], [0.0, -2.317, 4.506], [6.02, -5.793, 4.506], [0.0, -9.268, 4.506], [-2.007, -5.793, 4.506], [4.013, -9.268, 4.506], [4.013, -4.634, 5.325], [-2.007, -8.11, 5.325], [4.013, -11.585, 5.325], [2.007, -8.11, 5.325], [0.0, -4.634, 5.325], [6.02, -8.11, 5.325], [3.986, -4.732, 7.829], [-1.981, -8.059, 7.746], [-0.014, -4.65, 7.845], [4.057, -11.546, 7.749], [5.995, -8.173, 7.788], [1.923, -8.175, 7.795], [2.027, -3.423, 8.542], [3.99, -13.87, 8.484], [1.994, -10.515, 8.61], [-1.977, -3.478, 8.774], [-0.038, -6.947, 8.784], [3.952, -7.11, 8.676], [2.727, -2.722, 10.764], [4.841, -10.889, 11.189], [3.569, -8.202, 11.049], [0.73, -7.778, 11.298], [-0.204, 0.338, 10.917], [1.966, -10.317, 11.146], [-0.301, -2.023, 11.596], [3.529, -4.847, 11.784], [-1.448, -6.001, 11.623], [1.11, -5.138, 12.84], [5.323, -8.413, 12.938], [5.998, -5.687, 12.967], [1.88, -2.481, 13.354], [-1.117, -3.672, 13.56], [2.968, -6.944, 13.617], [0.844, -9.235, 13.753], [-3.143, -5.746, 13.731], [-0.5, -0.958, 14.005], [3.591, -10.3, 14.023], [3.551, -4.443, 14.177], [-0.483, -6.912, 14.188], [1.512, -10.911, 15.417], [-2.587, -7.428, 15.45], [1.215, -4.981, 15.702], [5.201, -8.46, 15.726], [7.148, -5.961, 16.0], [1.928, -8.261, 16.178], [3.164, -2.527, 16.151], [-2.109, -4.757, 16.199], [-0.026, -2.4, 16.389], [3.967, -5.861, 16.528], [3.651, -10.362, 16.72], [-0.389, -6.846, 16.793], [1.78, -6.294, 18.038], [-2.21, -2.822, 18.018], [-2.587, -7.363, 18.208], [1.458, -10.808, 18.182], [2.235, -3.713, 18.63], [6.255, -7.197, 18.604], [-0.476, -4.876, 18.68], [3.535, -8.375, 18.682], [0.264, -8.226, 19.056], [4.28, -11.679, 19.056], [-0.049, -2.302, 19.266], [3.988, -5.776, 19.271], [2.106, -1.724, 20.565], [6.149, -5.172, 20.507], [-2.205, -2.768, 20.81], [1.822, -6.26, 20.775], [-1.465, -6.097, 21.189], [2.568, -9.528, 21.208], [-0.162, -0.29, 21.188], [3.83, -3.788, 21.179], [0.613, -3.636, 21.628], [4.63, -7.129, 21.618], [4.332, -11.585, 21.852], [0.264, -8.171, 21.822]]}}, {"contact_face": "(112)", "contact_strains_percent": [2.0, 1.9], "area_angstrom2": 97.6, "formula": "Ge105Hf51Ni23", "electron_barrier_eV": 0.48, "hole_barrier_eV": 0.17, "interface_energy_J_per_m2": -0.04, "rough_electron_barriers_at_the_semiconductors_upper_and_lower_faces_from_the_field_in_its_middle_eV": [0.61, 0.36], "depth_of_the_deepest_atom_whose_bonding_differs_from_the_bulks_angstrom": 4.1, "k_mesh": [4, 4, 1], "largest_force_eV_per_angstrom": 0.08, "relaxation_settled": true, "thickest_mixed_layer_angstrom": 3.3, "contact_atoms": 74, "contact_atoms_over_3.6_angstrom_from_the_semiconductors": 40, "structure_from_the_learned_potential": {"lattice_angstrom": [[-2.007, 10.427, 0.0], [-8.027, -6.951, 0.0], [-1.455, -1.456, 37.543]], "species": ["Hf", "Hf", "Hf", "Hf", "Hf", "Hf", "Ni", "Hf", "Hf", "Ni", "Ni", "Ni", "Hf", "Hf", "Ge", "Hf", "Ge", "Ge", "Hf", "Ge", "Ge", "Ge", "Ni", "Ge", "Hf", "Ge", "Ge", "Ge", "Ge", "Ge", "Ge", "Ge", "Ge", "Ge", "Ge", "Ge", "Ge", "Ge", "Ge", "Ge", "Ge", "Ge", "Ge", "Ge", "Ge", "Ge", "Ge", "Ge", "Ge", "Ge", "Ge", "Ge", "Ge", "Ge", "Ge", "Ge", "Ge", "Ge", "Ge", "Ge", "Ge", "Ge", "Ge", "Ge", "Ge", "Ge", "Ge", "Ge", "Ge", "Ge", "Ge", "Ge", "Ge", "Ge", "Ge", "Ge", "Ge", "Ge", "Ge", "Ge", "Ge", "Ge", "Ge", "Ge", "Ge", "Ge", "Ge", "Ge", "Ge", "Ge", "Ge", "Ge", "Ge", "Ge", "Ge", "Ge", "Ge", "Ge", "Ge", "Ge", "Ge", "Ge", "Ge", "Ge", "Ge", "Ge", "Ge", "Ge", "Ge", "Ge", "Hf", "Ge", "Ge", "Ge", "Hf", "Ge", "Ge", "Ge", "Ge", "Ge", "Ge", "Ge", "Hf", "Hf", "Hf", "Ge", "Ni", "Hf", "Ni", "Ge", "Ge", "Hf", "Hf", "Hf", "Hf", "Ni", "Ni", "Hf", "Ni", "Ni", "Hf", "Hf", "Hf", "Hf", "Hf", "Hf", "Hf", "Ni", "Ni", "Ni", "Ni", "Hf", "Hf", "Hf", "Hf", "Hf", "Hf", "Hf", "Hf", "Ni", "Ni", "Ni", "Ni", "Hf", "Hf", "Hf", "Hf", "Hf", "Hf", "Hf", "Hf", "Ni", "Ni", "Ni", "Ni", "Hf", "Hf", "Hf", "Hf"], "cartesian_positions_angstrom": [[-9.862, 2.051, -14.384], [-8.852, -3.173, -14.322], [-4.58, -0.925, -13.78], [-5.499, 4.339, -13.648], [-7.881, -0.235, -13.105], [-2.85, 6.122, -13.11], [-6.579, -2.689, -13.043], [-1.798, 0.78, -12.986], [-6.776, -5.513, -12.974], [-3.044, 3.516, -12.932], [-4.164, 8.6, -12.88], [-7.555, 2.467, -12.845], [-4.472, -3.563, -11.794], [-5.165, 1.643, -12.082], [-5.966, -1.089, -11.327], [-9.669, 2.198, -11.339], [-6.728, 4.036, -11.194], [-3.48, -0.692, -11.162], [-8.22, -2.986, -11.082], [-2.718, 2.378, -10.958], [-3.85, 7.44, -10.848], [-1.443, 6.366, -10.794], [-7.421, 0.816, -10.76], [-8.316, -5.634, -10.741], [-4.048, 4.661, -10.554], [-5.96, -3.527, -9.026], [-5.957, 1.141, -7.904], [-6.09, 3.468, -8.754], [-3.908, -0.07, -8.721], [-1.974, 3.453, -8.657], [-9.979, 3.516, -8.603], [-8.08, 0.028, -8.62], [-4.064, 7.036, -8.434], [-7.916, -2.334, -7.87], [-4.155, -2.324, -7.774], [-4.021, 4.635, -7.772], [-7.998, 4.719, -7.788], [-1.988, 1.138, -7.757], [-2.005, 8.148, -7.721], [-8.027, -2.317, -5.325], [-2.007, 8.11, -5.325], [-6.02, 1.158, -5.325], [-8.027, 4.634, -5.325], [-2.007, 1.158, -5.325], [-4.013, 4.634, -5.325], [-4.013, -2.317, -5.325], [-6.02, -1.158, -4.506], [-8.027, 2.317, -4.506], [-4.013, 2.317, -4.506], [-6.02, 5.793, -4.506], [-8.027, -4.634, -4.506], [-2.007, 5.793, -4.506], [-2.007, -1.158, -4.506], [-6.02, -1.158, -2.048], [-8.027, 2.317, -2.048], [-4.013, 2.317, -2.048], [-6.02, 5.793, -2.048], [-8.027, -4.634, -2.048], [-2.007, 5.793, -2.048], [-2.007, -1.158, -2.048], [-4.013, 0.0, -1.229], [-6.02, 3.476, -1.229], [-2.007, 3.476, -1.229], [-4.013, 6.951, -1.229], [-6.02, -3.476, -1.229], [-8.027, 0.0, -1.229], [-2.007, 10.427, -1.229], [-4.013, 0.0, 1.229], [-6.02, 3.476, 1.229], [-2.007, 3.476, 1.229], [-4.013, 6.951, 1.229], [-6.02, -3.476, 1.229], [-8.027, 0.0, 1.229], [0.0, 0.0, 1.229], [-2.007, 1.158, 2.048], [-4.013, 4.634, 2.048], [-8.027, -2.317, 2.048], [-2.007, 8.11, 2.048], [-4.013, -2.317, 2.048], [-6.02, 1.158, 2.048], [-8.027, 4.634, 2.048], [-2.007, 1.158, 4.506], [-4.013, 4.634, 4.506], [-8.027, -2.317, 4.506], [-2.007, 8.11, 4.506], [-4.013, -2.317, 4.506], [-6.02, 1.158, 4.506], [-8.027, 4.634, 4.506], [-8.027, -4.634, 5.325], [-2.007, 5.793, 5.325], [-6.02, -1.158, 5.325], [-8.027, 2.317, 5.325], [-2.007, -1.158, 5.325], [-4.013, 2.317, 5.325], [-6.02, 5.793, 5.325], [-7.887, 2.379, 7.778], [-2.025, -1.149, 7.789], [-2.157, 5.801, 7.773], [-6.025, -1.206, 7.803], [-8.101, -4.586, 7.785], [-6.016, 5.732, 7.804], [-4.027, 2.348, 7.798], [-8.095, -0.002, 8.361], [-9.976, 3.487, 8.425], [-6.034, -3.562, 8.641], [-4.04, 0.001, 8.675], [-4.136, 7.001, 8.766], [-2.067, 3.539, 8.797], [-5.93, 3.495, 8.919], [-8.389, -0.402, 10.689], [-4.049, 2.306, 10.813], [-9.833, 3.343, 10.845], [-6.145, -3.918, 11.094], [-3.699, -0.579, 11.15], [-0.833, 3.873, 11.27], [-4.602, 7.42, 11.326], [-6.532, 1.249, 11.373], [-1.669, 1.282, 11.596], [-2.142, 7.988, 11.594], [-7.666, 3.287, 12.096], [-5.841, -1.796, 12.223], [-2.748, 4.964, 13.081], [-6.165, 5.807, 13.144], [-7.279, -5.307, 13.236], [-8.051, -0.028, 13.378], [-4.83, 3.257, 13.335], [-3.632, -1.893, 13.4], [-4.959, 0.484, 13.478], [-9.48, 2.352, 13.553], [-1.768, -0.256, 13.604], [-8.215, -2.779, 13.811], [-3.314, 7.462, 14.061], [-2.284, 2.382, 14.151], [-7.199, 2.847, 14.838], [-5.83, -2.288, 14.998], [-5.526, 7.151, 15.564], [-4.536, 2.051, 15.586], [-4.35, 4.794, 15.601], [-9.085, 1.091, 15.663], [-8.072, -4.114, 15.709], [-0.25, 0.185, 15.824], [-3.304, -0.41, 15.838], [-1.393, 5.443, 15.848], [-7.568, 5.443, 16.255], [-6.55, 0.284, 16.333], [-2.303, 2.492, 17.174], [-3.33, 7.685, 17.167], [-4.33, 0.739, 17.92], [-5.319, 5.881, 17.849], [-7.78, -5.37, 17.952], [-8.804, -0.171, 17.949], [-7.497, -2.637, 17.899], [-8.51, 2.545, 17.91], [-5.599, 3.153, 17.844], [-4.562, -2.086, 17.924], [-2.848, 5.042, 18.64], [-1.792, -0.177, 18.676], [-7.538, 5.458, 19.361], [-6.541, 0.252, 19.405], [-9.553, 3.717, 20.157], [-8.565, -1.488, 20.12], [-5.061, 4.58, 20.106], [-4.041, -0.608, 20.159], [-4.762, 7.348, 20.121], [-3.78, 2.128, 20.138], [-0.835, 2.696, 20.145], [-1.828, 7.914, 20.157], [-6.04, -2.399, 20.796], [-7.049, 2.836, 20.85], [-2.804, 4.995, 21.634], [-1.768, -0.235, 21.686], [-4.816, 3.267, 22.325], [-3.804, -1.954, 22.351], [-8.286, -2.827, 22.293], [-9.255, 2.392, 22.399], [-7.988, -0.027, 22.38], [-7.014, -5.297, 22.38], [-6.093, 5.778, 22.337], [-5.065, 0.53, 22.455]]}, "structure_relaxed_in_r2scan": {"lattice_angstrom": [[-2.007, 10.427, 0.0], [-8.027, -6.951, 0.0], [-1.566, -1.53, 37.519]], "species": ["Hf", "Hf", "Hf", "Hf", "Hf", "Hf", "Ni", "Hf", "Hf", "Ni", "Ni", "Ni", "Hf", "Hf", "Ge", "Hf", "Ge", "Ge", "Hf", "Ge", "Ge", "Ge", "Ni", "Ge", "Hf", "Ge", "Ge", "Ge", "Ge", "Ge", "Ge", "Ge", "Ge", "Ge", "Ge", "Ge", "Ge", "Ge", "Ge", "Ge", "Ge", "Ge", "Ge", "Ge", "Ge", "Ge", "Ge", "Ge", "Ge", "Ge", "Ge", "Ge", "Ge", "Ge", "Ge", "Ge", "Ge", "Ge", "Ge", "Ge", "Ge", "Ge", "Ge", "Ge", "Ge", "Ge", "Ge", "Ge", "Ge", "Ge", "Ge", "Ge", "Ge", "Ge", "Ge", "Ge", "Ge", "Ge", "Ge", "Ge", "Ge", "Ge", "Ge", "Ge", "Ge", "Ge", "Ge", "Ge", "Ge", "Ge", "Ge", "Ge", "Ge", "Ge", "Ge", "Ge", "Ge", "Ge", "Ge", "Ge", "Ge", "Ge", "Ge", "Ge", "Ge", "Ge", "Ge", "Ge", "Ge", "Ge", "Hf", "Ge", "Ge", "Ge", "Hf", "Ge", "Ge", "Ge", "Ge", "Ge", "Ge", "Ge", "Hf", "Hf", "Hf", "Ge", "Ni", "Hf", "Ni", "Ge", "Ge", "Hf", "Hf", "Hf", "Hf", "Ni", "Ni", "Hf", "Ni", "Ni", "Hf", "Hf", "Hf", "Hf", "Hf", "Hf", "Hf", "Ni", "Ni", "Ni", "Ni", "Hf", "Hf", "Hf", "Hf", "Hf", "Hf", "Hf", "Hf", "Ni", "Ni", "Ni", "Ni", "Hf", "Hf", "Hf", "Hf", "Hf", "Hf", "Hf", "Hf", "Ni", "Ni", "Ni", "Ni", "Hf", "Hf", "Hf", "Hf"], "cartesian_positions_angstrom": [[-9.724, 2.04, -14.407], [-8.755, -3.208, -14.341], [-4.489, -0.91, -13.748], [-5.39, 4.316, -13.683], [-7.782, -0.275, -13.096], [-2.742, 6.13, -13.127], [-6.47, -2.691, -13.095], [-1.641, 0.794, -13.033], [-6.644, -5.519, -12.978], [-2.947, 3.518, -12.936], [-4.042, 8.609, -12.846], [-7.462, 2.482, -12.878], [-4.231, -3.568, -12.036], [-5.131, 1.627, -12.072], [-5.892, -1.115, -11.318], [-9.56, 2.15, -11.373], [-6.588, 4.082, -11.227], [-3.378, -0.624, -11.167], [-8.093, -3.03, -11.136], [-2.608, 2.308, -10.982], [-3.72, 7.404, -10.831], [-1.344, 6.299, -10.797], [-7.363, 0.807, -10.744], [-8.168, -5.655, -10.728], [-3.901, 4.625, -10.598], [-6.007, -3.513, -9.004], [-5.947, 1.146, -7.95], [-6.082, 3.501, -8.771], [-3.901, -0.107, -8.732], [-1.94, 3.451, -8.684], [-9.984, 3.507, -8.577], [-8.092, 0.008, -8.62], [-4.06, 7.022, -8.428], [-7.912, -2.33, -7.826], [-4.156, -2.354, -7.78], [-4.021, 4.619, -7.79], [-8.004, 4.714, -7.784], [-1.996, 1.138, -7.762], [-2.002, 8.122, -7.717], [-8.027, -2.317, -5.325], [-2.007, 8.11, -5.325], [-6.02, 1.158, -5.325], [-8.027, 4.634, -5.325], [-2.007, 1.158, -5.325], [-4.013, 4.634, -5.325], [-4.013, -2.317, -5.325], [-6.02, -1.158, -4.506], [-8.027, 2.317, -4.506], [-4.013, 2.317, -4.506], [-6.02, 5.793, -4.506], [-8.027, -4.634, -4.506], [-2.007, 5.793, -4.506], [-2.007, -1.158, -4.506], [-6.02, -1.158, -2.048], [-8.027, 2.317, -2.048], [-4.013, 2.317, -2.048], [-6.02, 5.793, -2.048], [-8.027, -4.634, -2.048], [-2.007, 5.793, -2.048], [-2.007, -1.158, -2.048], [-4.013, 0.0, -1.229], [-6.02, 3.476, -1.229], [-2.007, 3.476, -1.229], [-4.013, 6.951, -1.229], [-6.02, -3.476, -1.229], [-8.027, 0.0, -1.229], [-2.007, 10.427, -1.229], [-4.013, 0.0, 1.229], [-6.02, 3.476, 1.229], [-2.007, 3.476, 1.229], [-4.013, 6.951, 1.229], [-6.02, -3.476, 1.229], [-8.027, 0.0, 1.229], [0.0, 0.0, 1.229], [-2.007, 1.158, 2.048], [-4.013, 4.634, 2.048], [-8.027, -2.317, 2.048], [-2.007, 8.11, 2.048], [-4.013, -2.317, 2.048], [-6.02, 1.158, 2.048], [-8.027, 4.634, 2.048], [-2.007, 1.158, 4.506], [-4.013, 4.634, 4.506], [-8.027, -2.317, 4.506], [-2.007, 8.11, 4.506], [-4.013, -2.317, 4.506], [-6.02, 1.158, 4.506], [-8.027, 4.634, 4.506], [-8.027, -4.634, 5.325], [-2.007, 5.793, 5.325], [-6.02, -1.158, 5.325], [-8.027, 2.317, 5.325], [-2.007, -1.158, 5.325], [-4.013, 2.317, 5.325], [-6.02, 5.793, 5.325], [-7.886, 2.391, 7.776], [-2.013, -1.123, 7.789], [-2.113, 5.816, 7.778], [-6.005, -1.186, 7.802], [-8.086, -4.551, 7.788], [-5.995, 5.742, 7.809], [-4.014, 2.413, 7.766], [-8.058, 0.018, 8.402], [-9.971, 3.523, 8.418], [-6.008, -3.536, 8.638], [-4.018, 0.026, 8.654], [-4.102, 7.024, 8.731], [-2.039, 3.566, 8.827], [-5.945, 3.512, 8.913], [-8.489, -0.401, 10.73], [-4.104, 2.146, 10.647], [-9.838, 3.372, 10.824], [-6.13, -3.9, 11.102], [-3.589, -0.57, 11.207], [-0.806, 3.912, 11.339], [-4.614, 7.388, 11.286], [-6.573, 1.198, 11.388], [-1.701, 1.29, 11.606], [-2.174, 8.04, 11.602], [-7.672, 3.287, 12.069], [-5.934, -1.861, 12.411], [-2.713, 4.982, 13.167], [-6.182, 5.777, 13.149], [-7.3, -5.331, 13.211], [-8.023, -0.006, 13.456], [-4.81, 3.284, 13.102], [-3.634, -1.867, 13.403], [-4.926, 0.516, 13.518], [-9.448, 2.35, 13.592], [-1.766, -0.239, 13.638], [-8.092, -2.793, 13.912], [-3.311, 7.511, 14.099], [-2.267, 2.411, 14.195], [-7.136, 2.857, 14.815], [-5.712, -2.29, 15.125], [-5.464, 7.109, 15.577], [-4.467, 1.984, 15.686], [-4.389, 4.726, 15.523], [-9.066, 1.056, 15.709], [-8.07, -4.17, 15.786], [-0.235, 0.144, 15.834], [-3.242, -0.436, 15.9], [-1.447, 5.43, 15.847], [-7.54, 5.402, 16.259], [-6.522, 0.271, 16.365], [-2.275, 2.446, 17.25], [-3.318, 7.673, 17.195], [-4.332, 0.671, 17.971], [-5.281, 5.845, 17.834], [-7.741, -5.415, 17.976], [-8.775, -0.199, 17.921], [-7.49, -2.689, 17.903], [-8.449, 2.544, 17.905], [-5.558, 3.108, 17.846], [-4.538, -2.136, 17.979], [-2.853, 5.016, 18.645], [-1.763, -0.204, 18.692], [-7.486, 5.408, 19.352], [-6.536, 0.183, 19.399], [-9.527, 3.652, 20.148], [-8.561, -1.555, 20.096], [-5.046, 4.526, 20.109], [-4.032, -0.675, 20.185], [-4.739, 7.268, 20.156], [-3.749, 2.057, 20.133], [-0.835, 2.624, 20.138], [-1.808, 7.842, 20.124], [-6.061, -2.455, 20.81], [-7.041, 2.772, 20.821], [-2.781, 4.912, 21.613], [-1.743, -0.341, 21.657], [-4.803, 3.175, 22.295], [-3.816, -2.031, 22.351], [-8.298, -2.899, 22.252], [-9.247, 2.3, 22.359], [-8.011, -0.108, 22.354], [-7.015, -5.381, 22.341], [-6.128, 5.703, 22.383], [-5.085, 0.446, 22.419]]}}, {"contact_face": "(110)", "contact_strains_percent": [2.0, 1.4], "area_angstrom2": 97.6, "formula": "Ge109Hf61Ni25", "electron_barrier_eV": 0.44, "hole_barrier_eV": 0.22, "interface_energy_J_per_m2": -0.02, "rough_electron_barriers_at_the_semiconductors_upper_and_lower_faces_from_the_field_in_its_middle_eV": [0.27, 0.6], "depth_of_the_deepest_atom_whose_bonding_differs_from_the_bulks_angstrom": 4.1, "k_mesh": [4, 4, 1], "largest_force_eV_per_angstrom": 0.05, "relaxation_settled": true, "thickest_mixed_layer_angstrom": 2.2, "contact_atoms": 86, "contact_atoms_over_3.6_angstrom_from_the_semiconductors": 55, "structure_from_the_learned_potential": {"lattice_angstrom": [[-2.007, 10.427, 0.0], [-8.027, -6.951, 0.0], [1.356, 6.058, 40.475]], "species": ["Hf", "Hf", "Hf", "Hf", "Ni", "Ni", "Ni", "Ni", "Ni", "Ni", "Ni", "Ni", "Hf", "Hf", "Hf", "Hf", "Ge", "Ge", "Hf", "Hf", "Hf", "Hf", "Hf", "Hf", "Ge", "Ge", "Ni", "Ge", "Ge", "Ge", "Hf", "Ge", "Ge", "Ge", "Ge", "Ge", "Ge", "Ge", "Ge", "Ge", "Ge", "Ge", "Ge", "Ge", "Ge", "Ge", "Ge", "Ge", "Ge", "Ge", "Ge", "Ge", "Ge", "Ge", "Ge", "Ge", "Ge", "Ge", "Ge", "Ge", "Ge", "Ge", "Ge", "Ge", "Ge", "Ge", "Ge", "Ge", "Ge", "Ge", "Ge", "Ge", "Ge", "Ge", "Ge", "Ge", "Ge", "Ge", "Ge", "Ge", "Ge", "Ge", "Ge", "Ge", "Ge", "Ge", "Ge", "Ge", "Ge", "Ge", "Ge", "Ge", "Ge", "Ge", "Ge", "Ge", "Ge", "Ge", "Ge", "Ge", "Ge", "Ge", "Ge", "Ge", "Ge", "Ge", "Ge", "Ge", "Ge", "Ge", "Ge", "Ge", "Ge", "Ge", "Ge", "Ge", "Ge", "Ge", "Ge", "Ge", "Ge", "Hf", "Ge", "Hf", "Ge", "Ge", "Ge", "Ge", "Ge", "Ge", "Ge", "Ge", "Ge", "Ge", "Ge", "Hf", "Hf", "Hf", "Hf", "Hf", "Hf", "Hf", "Hf", "Hf", "Hf", "Hf", "Hf", "Hf", "Hf", "Hf", "Hf", "Ni", "Ni", "Ni", "Ni", "Ni", "Ni", "Ni", "Ni", "Hf", "Hf", "Hf", "Hf", "Hf", "Hf", "Hf", "Hf", "Hf", "Hf", "Hf", "Hf", "Hf", "Hf", "Hf", "Hf", "Ni", "Ni", "Ni", "Ni", "Ni", "Ni", "Ni", "Ni", "Hf", "Hf", "Hf", "Hf", "Hf", "Hf", "Hf", "Hf", "Hf", "Hf", "Hf", "Hf"], "cartesian_positions_angstrom": [[-1.889, 6.779, -16.421], [-1.053, 1.666, -16.408], [-4.989, -1.82, -16.318], [-5.996, 3.345, -16.203], [-8.485, 4.206, -15.773], [-4.578, 7.771, -15.675], [-7.024, -3.557, -15.668], [-3.983, 5.01, -15.619], [-7.498, -0.938, -15.595], [-7.982, 1.651, -15.587], [-3.03, -0.137, -15.505], [-3.479, 2.474, -15.381], [-2.512, 9.42, -15.024], [-6.634, 5.96, -14.709], [-5.464, 0.766, -14.576], [-1.391, 4.221, -14.564], [-7.667, -5.197, -14.024], [-6.332, -2.034, -13.846], [-3.444, 6.618, -13.824], [-8.469, 0.214, -13.454], [-7.778, 3.292, -13.403], [-2.346, 1.171, -13.37], [-4.539, 3.702, -13.291], [-3.628, -1.694, -13.223], [-2.682, 9.22, -12.35], [-5.453, 6.124, -12.148], [-7.893, -2.159, -12.064], [-6.32, 1.518, -11.98], [-2.142, 5.215, -11.952], [-0.67, 2.632, -11.77], [-6.026, -4.302, -11.738], [-4.199, 0.4, -11.334], [-5.756, -1.686, -11.158], [-3.505, 7.245, -11.014], [-3.052, 3.051, -10.992], [-6.25, 3.967, -10.995], [-9.513, 3.887, -10.936], [-7.818, -0.165, -10.805], [-6.013, -3.52, -8.92], [-4.02, 0.012, -8.767], [-2.116, 3.403, -8.668], [-3.986, 7.022, -8.585], [-6.069, 3.519, -8.571], [-9.97, 3.531, -8.552], [-8.008, -0.036, -8.428], [-4.091, -2.31, -7.864], [-8.011, -2.428, -7.856], [-2.04, 1.117, -7.795], [-4.033, 4.659, -7.789], [-5.971, 1.171, -7.78], [-1.98, 8.157, -7.76], [-8.017, 4.726, -7.729], [-8.027, -2.317, -5.325], [-2.007, 8.11, -5.325], [-6.02, 1.158, -5.325], [-8.027, 4.634, -5.325], [-2.007, 1.158, -5.325], [-4.013, 4.634, -5.325], [-4.013, -2.317, -5.325], [-6.02, -1.158, -4.506], [-8.027, 2.317, -4.506], [-4.013, 2.317, -4.506], [-6.02, 5.793, -4.506], [-8.027, -4.634, -4.506], [-2.007, 5.793, -4.506], [-2.007, -1.158, -4.506], [-6.02, -1.158, -2.048], [-8.027, 2.317, -2.048], [-4.013, 2.317, -2.048], [-6.02, 5.793, -2.048], [-8.027, -4.634, -2.048], [-2.007, 5.793, -2.048], [-2.007, -1.158, -2.048], [-4.013, 0.0, -1.229], [-6.02, 3.476, -1.229], [-2.007, 3.476, -1.229], [-4.013, 6.951, -1.229], [-6.02, -3.476, -1.229], [-8.027, 0.0, -1.229], [-2.007, 10.427, -1.229], [-4.013, 0.0, 1.229], [-6.02, 3.476, 1.229], [-2.007, 3.476, 1.229], [-4.013, 6.951, 1.229], [-6.02, -3.476, 1.229], [-8.027, 0.0, 1.229], [0.0, 0.0, 1.229], [-2.007, 1.158, 2.048], [-4.013, 4.634, 2.048], [-8.027, -2.317, 2.048], [-2.007, 8.11, 2.048], [-4.013, -2.317, 2.048], [-6.02, 1.158, 2.048], [-8.027, 4.634, 2.048], [-2.007, 1.158, 4.506], [-4.013, 4.634, 4.506], [-8.027, -2.317, 4.506], [-2.007, 8.11, 4.506], [-4.013, -2.317, 4.506], [-6.02, 1.158, 4.506], [-8.027, 4.634, 4.506], [-8.027, -4.634, 5.325], [-2.007, 5.793, 5.325], [-6.02, -1.158, 5.325], [-8.027, 2.317, 5.325], [-2.007, -1.158, 5.325], [-4.013, 2.317, 5.325], [-6.02, 5.793, 5.325], [-7.965, -4.507, 7.739], [-8.086, 2.369, 7.754], [-1.908, 5.893, 7.758], [-6.112, -1.08, 7.801], [-3.871, 2.297, 7.806], [-6.034, 5.773, 7.813], [-2.182, -1.229, 7.827], [-0.285, 0.054, 8.58], [-4.024, 6.892, 8.689], [-5.869, 3.293, 8.74], [-1.898, 3.532, 8.748], [-4.143, 0.015, 8.736], [-7.931, 0.213, 8.844], [-8.058, 4.742, 9.273], [-5.992, -3.035, 9.358], [-1.727, 5.932, 10.46], [-0.56, 0.768, 11.118], [-5.035, -0.1, 11.207], [-5.576, 2.512, 11.238], [-7.274, -1.881, 11.323], [-4.118, 6.8, 11.344], [-4.476, -2.643, 11.353], [-6.14, 5.1, 11.399], [-1.222, 3.421, 11.387], [-3.091, 1.667, 11.444], [-2.083, 8.468, 11.453], [-8.124, 3.267, 11.485], [-7.564, 0.692, 12.057], [-6.617, -4.461, 12.149], [-2.53, -0.89, 12.262], [-3.674, 4.246, 12.317], [-5.651, -1.56, 13.725], [-8.651, -2.102, 13.767], [-4.584, 1.301, 13.808], [-2.651, 7.074, 13.811], [-9.645, 3.064, 13.797], [-1.61, 1.888, 13.837], [-5.667, 6.547, 13.825], [-6.617, 3.623, 13.824], [-7.619, 0.731, 15.098], [-6.64, -4.466, 15.128], [-2.612, -0.989, 15.18], [-3.629, 4.219, 15.217], [-0.598, 0.741, 16.003], [-4.638, -2.718, 15.977], [-1.607, 5.962, 15.986], [-5.626, 2.465, 15.997], [-1.102, 3.359, 15.984], [-5.125, -0.132, 15.981], [-2.103, 8.554, 15.982], [-6.137, 5.091, 16.0], [-3.112, 1.608, 16.727], [-7.125, -1.856, 16.661], [-4.131, 6.834, 16.733], [-8.13, 3.341, 16.683], [-8.1, -4.757, 18.192], [-4.077, -1.279, 18.216], [-9.107, 0.461, 18.185], [-5.088, 3.937, 18.22], [-1.122, -0.713, 18.23], [-5.144, -4.181, 18.194], [-2.128, 4.508, 18.21], [-6.147, 1.023, 18.191], [-8.142, 3.344, 19.661], [-4.106, 6.834, 19.714], [-7.134, -1.866, 19.638], [-3.09, 1.605, 19.702], [-2.119, 8.558, 20.443], [-6.114, 5.086, 20.416], [-1.102, 3.34, 20.419], [-5.108, -0.127, 20.41], [-0.599, 0.732, 20.445], [-4.599, -2.737, 20.419], [-1.618, 5.967, 20.42], [-5.615, 2.479, 20.41], [-2.588, -0.997, 21.211], [-6.622, -4.478, 21.111], [-3.595, 4.224, 21.167], [-7.653, 0.742, 21.114], [-9.598, 3.03, 22.687], [-5.579, 6.519, 22.676], [-8.621, -2.13, 22.588], [-4.593, 1.348, 22.607], [-2.641, 7.115, 22.745], [-6.647, 3.63, 22.618], [-1.611, 1.886, 22.677], [-5.651, -1.587, 22.574]]}, "structure_relaxed_in_r2scan": {"lattice_angstrom": [[-2.007, 10.427, 0.0], [-8.027, -6.951, 0.0], [1.372, 6.043, 40.451]], "species": ["Hf", "Hf", "Hf", "Hf", "Ni", "Ni", "Ni", "Ni", "Ni", "Ni", "Ni", "Ni", "Hf", "Hf", "Hf", "Hf", "Ge", "Ge", "Hf", "Hf", "Hf", "Hf", "Hf", "Hf", "Ge", "Ge", "Ni", "Ge", "Ge", "Ge", "Hf", "Ge", "Ge", "Ge", "Ge", "Ge", "Ge", "Ge", "Ge", "Ge", "Ge", "Ge", "Ge", "Ge", "Ge", "Ge", "Ge", "Ge", "Ge", "Ge", "Ge", "Ge", "Ge", "Ge", "Ge", "Ge", "Ge", "Ge", "Ge", "Ge", "Ge", "Ge", "Ge", "Ge", "Ge", "Ge", "Ge", "Ge", "Ge", "Ge", "Ge", "Ge", "Ge", "Ge", "Ge", "Ge", "Ge", "Ge", "Ge", "Ge", "Ge", "Ge", "Ge", "Ge", "Ge", "Ge", "Ge", "Ge", "Ge", "Ge", "Ge", "Ge", "Ge", "Ge", "Ge", "Ge", "Ge", "Ge", "Ge", "Ge", "Ge", "Ge", "Ge", "Ge", "Ge", "Ge", "Ge", "Ge", "Ge", "Ge", "Ge", "Ge", "Ge", "Ge", "Ge", "Ge", "Ge", "Ge", "Ge", "Ge", "Ge", "Hf", "Ge", "Hf", "Ge", "Ge", "Ge", "Ge", "Ge", "Ge", "Ge", "Ge", "Ge", "Ge", "Ge", "Hf", "Hf", "Hf", "Hf", "Hf", "Hf", "Hf", "Hf", "Hf", "Hf", "Hf", "Hf", "Hf", "Hf", "Hf", "Hf", "Ni", "Ni", "Ni", "Ni", "Ni", "Ni", "Ni", "Ni", "Hf", "Hf", "Hf", "Hf", "Hf", "Hf", "Hf", "Hf", "Hf", "Hf", "Hf", "Hf", "Hf", "Hf", "Hf", "Hf", "Ni", "Ni", "Ni", "Ni", "Ni", "Ni", "Ni", "Ni", "Hf", "Hf", "Hf", "Hf", "Hf", "Hf", "Hf", "Hf", "Hf", "Hf", "Hf", "Hf"], "cartesian_positions_angstrom": [[-1.903, 6.801, -16.453], [-1.104, 1.671, -16.386], [-5.016, -1.781, -16.34], [-6.031, 3.38, -16.202], [-8.516, 4.24, -15.755], [-4.646, 7.765, -15.659], [-7.035, -3.564, -15.651], [-4.027, 5.046, -15.63], [-7.514, -0.896, -15.593], [-8.0, 1.688, -15.584], [-3.072, -0.116, -15.421], [-3.456, 2.492, -15.355], [-2.519, 9.443, -15.028], [-6.65, 6.006, -14.72], [-5.483, 0.819, -14.667], [-1.374, 4.269, -14.575], [-7.713, -5.167, -13.981], [-6.347, -2.022, -13.836], [-3.452, 6.649, -13.833], [-8.486, 0.218, -13.45], [-7.757, 3.336, -13.382], [-2.356, 1.17, -13.275], [-4.527, 3.708, -13.354], [-3.646, -1.703, -13.189], [-2.635, 9.195, -12.364], [-5.457, 6.065, -12.118], [-7.94, -2.166, -12.062], [-6.258, 1.506, -12.004], [-2.2, 5.188, -11.962], [-0.67, 2.639, -11.662], [-6.046, -4.268, -11.738], [-4.159, 0.358, -11.215], [-5.742, -1.704, -11.167], [-3.46, 7.238, -11.017], [-3.08, 3.023, -10.976], [-6.248, 3.928, -10.992], [-9.569, 3.912, -10.931], [-7.752, -0.184, -10.814], [-6.005, -3.576, -8.909], [-4.034, 0.008, -8.69], [-2.119, 3.402, -8.642], [-3.983, 7.007, -8.589], [-6.068, 3.513, -8.566], [-9.997, 3.507, -8.544], [-8.003, -0.044, -8.438], [-4.095, -2.338, -7.863], [-7.991, -2.442, -7.858], [-2.034, 1.115, -7.779], [-4.037, 4.655, -7.785], [-5.984, 1.173, -7.775], [-1.978, 8.136, -7.76], [-8.028, 4.689, -7.722], [-8.027, -2.317, -5.325], [-2.007, 8.11, -5.325], [-6.02, 1.158, -5.325], [-8.027, 4.634, -5.325], [-2.007, 1.158, -5.325], [-4.013, 4.634, -5.325], [-4.013, -2.317, -5.325], [-6.02, -1.158, -4.506], [-8.027, 2.317, -4.506], [-4.013, 2.317, -4.506], [-6.02, 5.793, -4.506], [-8.027, -4.634, -4.506], [-2.007, 5.793, -4.506], [-2.007, -1.158, -4.506], [-6.02, -1.158, -2.048], [-8.027, 2.317, -2.048], [-4.013, 2.317, -2.048], [-6.02, 5.793, -2.048], [-8.027, -4.634, -2.048], [-2.007, 5.793, -2.048], [-2.007, -1.158, -2.048], [-4.013, 0.0, -1.229], [-6.02, 3.476, -1.229], [-2.007, 3.476, -1.229], [-4.013, 6.951, -1.229], [-6.02, -3.476, -1.229], [-8.027, 0.0, -1.229], [-2.007, 10.427, -1.229], [-4.013, 0.0, 1.229], [-6.02, 3.476, 1.229], [-2.007, 3.476, 1.229], [-4.013, 6.951, 1.229], [-6.02, -3.476, 1.229], [-8.027, 0.0, 1.229], [0.0, 0.0, 1.229], [-2.007, 1.158, 2.048], [-4.013, 4.634, 2.048], [-8.027, -2.317, 2.048], [-2.007, 8.11, 2.048], [-4.013, -2.317, 2.048], [-6.02, 1.158, 2.048], [-8.027, 4.634, 2.048], [-2.007, 1.158, 4.506], [-4.013, 4.634, 4.506], [-8.027, -2.317, 4.506], [-2.007, 8.11, 4.506], [-4.013, -2.317, 4.506], [-6.02, 1.158, 4.506], [-8.027, 4.634, 4.506], [-8.027, -4.634, 5.325], [-2.007, 5.793, 5.325], [-6.02, -1.158, 5.325], [-8.027, 2.317, 5.325], [-2.007, -1.158, 5.325], [-4.013, 2.317, 5.325], [-6.02, 5.793, 5.325], [-7.954, -4.531, 7.721], [-8.073, 2.375, 7.749], [-1.88, 5.904, 7.75], [-6.107, -1.075, 7.808], [-3.849, 2.321, 7.802], [-6.025, 5.733, 7.821], [-2.159, -1.247, 7.827], [-0.252, 0.023, 8.569], [-4.013, 6.865, 8.673], [-5.878, 3.275, 8.694], [-1.857, 3.555, 8.711], [-4.12, 0.02, 8.692], [-7.925, 0.229, 8.854], [-8.077, 4.761, 9.292], [-5.962, -3.038, 9.365], [-1.704, 5.926, 10.468], [-0.585, 0.775, 11.112], [-4.996, -0.088, 11.158], [-5.572, 2.534, 11.153], [-7.261, -1.897, 11.321], [-4.122, 6.792, 11.31], [-4.464, -2.614, 11.334], [-6.163, 5.116, 11.384], [-1.221, 3.419, 11.39], [-3.089, 1.669, 11.54], [-2.075, 8.443, 11.465], [-8.147, 3.266, 11.489], [-7.543, 0.677, 12.022], [-6.649, -4.471, 12.208], [-2.507, -0.893, 12.283], [-3.674, 4.237, 12.332], [-5.652, -1.57, 13.748], [-8.661, -2.099, 13.791], [-4.573, 1.292, 13.884], [-2.677, 7.07, 13.843], [-9.653, 3.066, 13.796], [-1.591, 1.887, 13.917], [-5.672, 6.552, 13.843], [-6.628, 3.61, 13.798], [-7.628, 0.727, 15.104], [-6.642, -4.465, 15.181], [-2.615, -0.99, 15.228], [-3.63, 4.224, 15.253], [-0.578, 0.736, 16.041], [-4.642, -2.723, 15.994], [-1.603, 5.972, 16.005], [-5.639, 2.471, 16.014], [-1.099, 3.359, 16.024], [-5.138, -0.13, 15.997], [-2.095, 8.544, 15.992], [-6.159, 5.092, 16.008], [-3.115, 1.611, 16.773], [-7.125, -1.846, 16.663], [-4.137, 6.832, 16.758], [-8.124, 3.329, 16.676], [-8.109, -4.758, 18.211], [-4.076, -1.268, 18.227], [-9.113, 0.468, 18.198], [-5.097, 3.941, 18.217], [-1.132, -0.722, 18.228], [-5.142, -4.176, 18.204], [-2.14, 4.509, 18.214], [-6.153, 1.019, 18.198], [-8.133, 3.338, 19.658], [-4.119, 6.845, 19.729], [-7.141, -1.855, 19.64], [-3.098, 1.604, 19.713], [-2.13, 8.566, 20.443], [-6.118, 5.087, 20.414], [-1.099, 3.354, 20.416], [-5.12, -0.124, 20.415], [-0.591, 0.725, 20.43], [-4.616, -2.725, 20.408], [-1.635, 5.971, 20.417], [-5.624, 2.484, 20.41], [-2.585, -0.987, 21.219], [-6.623, -4.477, 21.091], [-3.6, 4.23, 21.155], [-7.665, 0.745, 21.12], [-9.591, 3.04, 22.688], [-5.6, 6.54, 22.648], [-8.645, -2.127, 22.608], [-4.591, 1.363, 22.575], [-2.654, 7.134, 22.742], [-6.637, 3.621, 22.607], [-1.603, 1.887, 22.631], [-5.68, -1.574, 22.556]]}}], "notes_on_the_results": {"notes": ["at electron barriers under 0.28 eV the Fermi level is inside r²SCAN's own conduction band, whose electrons may hold the barrier up", "at hole barriers under 0.02 eV the Fermi level is inside r²SCAN's own valence band, whose holes may hold the barrier up", "in all of its cells the two crystals have mixed, so the interface isn't abrupt: the barrier there is that of the mixed layer found, and not of the contact's own crystal and face, and the interface energy includes the heat of that reaction, as far as this thin cell and short search let it go", "the search could add or remove atoms at the chemical potentials given, as if from a reservoir, and the interface energy includes what that gained; had the two crystals been their only source, with pure elements left over, the same cells would give 0.04 J/m², or less if those elements reacted in turn"]}, "run_times": ["structure search with the learned potential PET-MAD, 5 runs (155 to 195 atoms): 654 to 1,038 s each on 16 vCPUs (AMD EPYC).", "r²SCAN relaxation in our DFT code, 2 runs (155 to 162 atoms): 391 to 417 s each on 16 vCPUs (AMD EPYC).", "r²SCAN single point in our DFT code (162 atoms): 932 s on 60 vCPUs (AMD EPYC).", "r²SCAN single point in our DFT code, 3 runs (155 to 195 atoms): 637 to 734 s each on 60 vCPUs (AMD EPYC, Intel Xeon).", "r²SCAN relaxation in our DFT code, 2 runs (179 to 195 atoms): 322 to 546 s each on 60 vCPUs (AMD EPYC)."]}